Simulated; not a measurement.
{"formula": "LaZr2Co2", "space_group": "I4/mmm", "property": "relaxed structure and formation energy", "method": {"name": "r²SCAN", "program": "dft", "known_error": "On magnetic metals in our tests, it missed measured formation enthalpies by 0.08 eV per atom and volumes by 2% on average. Its competing phases and elements may have used any of our builds. Put on one zero, their energies agreed within 0.13 meV per atom in nine of ten, but about one magnetic run in fifty ended in another state."}, "notes": ["A learned potential took the relaxation's first steps, and DFT finished it. No distortion of lower symmetry was looked for, except any that an order of spins or orbitals brings, so the crystal may be unstable against one.", "The hull is built from a list of measured and predicted phases of these elements, in the same method. Most of those were relaxed by a learned potential and then loosely by DFT, which in a few left the potential's cell as it was.", "In our tests the cohesive energies of 22 transition metals missed by 0.4 eV per atom on average, and a compound carries its elements' errors in proportion.", "The states at the Fermi level are averaged over about 0.1 eV.", "Our list of phases has no other structure of this formula, so none was compared.", "r²SCAN puts the magnetic metals Cr, Fe and Co too low in energy beside many of their compounds, so one that has been made can seem unstable, most of all where that element is among its competing phases. In our tests, the formation energies of CoSb, Co₂P, Zr₂Co, HfCo₂, FeGe, FeSi and Cr₃Si lay about 0.1 to 0.2 eV per atom above measured ones, but those of Pt's alloys with Cr or Fe (CrPt₃, FePt, FePt₃ and Fe₃Pt) lay about as far below."], "caution": "Some of these results are doubtful; see the notes after them.", "structure": {"cell": {"a": 4.474, "c": 10.181}, "sites": [["La", "2a", 0, 0, 0], ["Zr", "4d", 0, 0.5, 0.25], ["Co", "4e", 0, 0, 0.3858]], "relaxed_in": "r²SCAN", "before_relaxation": {"source": "a calculated one from the Alexandria database", "space_group": "I4/mmm", "cell": {"a": 4.471, "c": 10.309}, "sites": [["La", "2a", 0, 0, 0], ["Zr", "4d", 0, 0.5, 0.25], ["Co", "4e", 0, 0, 0.3848]]}}, "values": {"formation_energy_eV_per_atom": -0.052, "energy_above_hull_meV_per_atom": 202, "cohesive_energy_eV_per_atom": 5.0, "band_gap_eV": 0.0, "states_at_fermi_level_per_eV_per_atom": 0.68, "unenhanced_sommerfeld_coefficient_mJ_per_K2_per_mol_of_atoms": 1.6, "density_g_per_cm3": 7.16, "volume_Å3_per_atom": 20.38, "magnetic_order": "antiferromagnetic", "kind_of_order_is_decided_in_this_method": false, "net_moment_μB_per_formula_unit": 0.0, "dimensions_of_bonding": 3, "is_polar": false, "nearest_neighbours_Å": {"Co–Co": 2.33, "Zr–Co": 2.63, "La–Co": 3.37}, "neighbours": {"La": "8 Co at 3.37 Å and 8 Zr at 3.39 Å", "Zr": "4 Co at 2.63 Å, 4 Zr at 3.16 Å and 4 La at 3.39 Å [distorted cuboctahedron]", "Co": "1 Co at 2.33 Å, 4 Zr at 2.63 Å and 4 La at 3.37 Å"}, "lowest_mixture_of_other_formulas": [{"formula": "ZrCo", "space_group": "Pm-3m", "share_of_atoms": 0.8, "formation_energy_eV_per_atom": -0.318, "structure_is_from": "the Materials Project"}, {"formula": "La", "share_of_atoms": 0.2}], "energy_above_that_mixture_meV_per_atom": 202}, "notes_on_the_results": {"notes": ["The formation energy is relative to double hcp La, ω-Zr (lower in r²SCAN than its usual form) and ferromagnetic fcc Co (lower in r²SCAN than its usual form).", "The magnetic order is undecided, since the lowest states are too close to rank with confidence. DFT often gives a metal weak moments that the real one lacks, so this one's may not be real."]}, "run_times": {"relaxation_and_ground_state": ["The learned potential PET-OMat, first guess at the structure, which DFT may not use (5 atoms): 9 s on 4 vCPUs (AMD EPYC).", "r²SCAN single point, 9 runs: from 9 s (5 atoms, 75 k-points, spin-polarised) to 84 s (10 atoms, 256 k-points, spin-polarised, light settings) on 4 vCPUs (Intel Xeon), summing to 5.4 min.", "r²SCAN single point, 4 runs (10 atoms, 256 k-points, spin-polarised, light settings): 10 to 31 s each on 16 vCPUs, summing to 79 s.", "r²SCAN relaxation, 2 runs (5 atoms, 400 k-points, 5 steps): 17 to 19 s each on 4 vCPUs (Intel Xeon).", "r²SCAN relaxation (5 atoms, 864 k-points, spin-polarised, 5 steps): 25 s on 16 vCPUs (Intel Xeon).", "r²SCAN single point with band energies (5 atoms, 864 k-points, bands at 199 k-points, spin-polarised): 32 s on 16 vCPUs (Intel Xeon).", "Together these used 61 vCPU-minutes."]}}